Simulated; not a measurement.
{"formula": "Bi2O2(SeO3)", "space_group": "Aem2", "property": "point defect", "of": {"defect": "interstitial O"}, "method": {"name": "HSE06 supercell at one k-point, with the atoms held where r²SCAN+rVV10 left them after a search in PBEsol, and corrected for its size", "program": "VASP 6.6.1, with our DFT code for the band gap and the permittivities, and pydefect 0.10.1 for the correction", "known_error": "This sort of defect wasn't checked systematically, but donors' levels deeper than 0.1 eV were 0.3 eV from measured ones on average, and anion vacancies' 0.5 eV."}, "notes": ["Only its likeliest places were calculated, so a lower one may have been missed. Only the nearest neighbours are listed, so longer bonds may be left out.", "In such a compound of Bi, HSE06's gap may be too wide as well as too narrow, and the levels' depths err with it.", "The remaining notes are on the crystal's structure and ground state.", "Without spin–orbit coupling, a wide gap in r²SCAN+rVV10 of an oxide of Bi is typically within about 10% of the measured edge of absorption.", "With spin–orbit coupling a gap in r²SCAN+rVV10 is usually too narrow, so it needn't be nearer the real one than the gap without."], "caution": "Some of these results are doubtful; see the notes after them.", "structure": {"cell": {"a": 11.324, "b": 16.244, "c": 5.475}, "sites": [["Bi", "4c", 0.1193, 0.25, 0], ["Bi", "4c", 0.379, 0.25, 0.4682], ["Bi", "8d", 0.1113, 0.0851, 0.4653], ["Se", "8d", 0.3599, 0.0852, 0.9533], ["O", "4a", 0, 0, 0.2499], ["O", "4c", 0.2045, 0.25, 0.3635], ["O", "8d", 0.0109, 0.1625, 0.1958], ["O", "8d", 0.2301, 0.0548, 0.0796], ["O", "8d", 0.3029, 0.1565, 0.7525], ["O", "8d", 0.4221, 0.1452, 0.1732]], "relaxed_in": "r²SCAN+rVV10", "starting_structure": "a measured one from the Crystallography Open Database"}, "values": {"host_band_gap_eV": 4.06, "stable_charges": [0, -2], "further_charges_may_be_stable": true, "transition_levels": [{"charges": "0/-2", "above_valence_band_eV": 2.48, "below_conduction_band_eV": 1.58}]}, "ground_state": {"method": "r²SCAN+rVV10", "program": "our DFT code", "energy_above_hull_meV_per_atom": 0, "magnetic_order": "none"}, "notes_on_the_results": {"notes": ["Charges from 0 to −2 were calculated, in a supercell of 96 atoms whose images lie 11.3 Å apart. There, at one mean-value k-point, away from Γ, VASP relaxed nine defect structures with PBEsol, and then, with r²SCAN+rVV10, the best at each charge that the defect held. A relaxation stops, often at its first step in the second functional, once it is predicted to gain under 4 meV more in the first or 8 meV in the second, and that gain is counted. One that runs out of steps may have up to 50 meV left. The size correction (after Kumagai and Oba) uses a static permittivity taken as 14 to 117 by axis. In our DFT code's perturbation theory with r²SCAN a polar vibration is too near zero in frequency to fix the permittivity, and that vibration is taken as real and very soft.", "VASP then ran HSE06 on three of the defect's structures and on the perfect cell, with the atoms held. Those are the states that were stable in r²SCAN or might become so, and the hybrid hasn't tested any other charge. The valence-band top is the perfect cell's highest level, moved by r²SCAN's step from its k-point to the true top, and the gap of 4.1 eV is HSE06's by our DFT code. These values leave out spin–orbit coupling, which narrows the ground state's gap by 0.34 eV.", "As the Fermi level rises through the gap, the defect's charge goes from 0 to −2. (0/−2) lies 2.48 eV above the valence-band top and 1.58 eV below the conduction-band bottom. It takes more than one electron at once (negative U), and there the charge −1 lies 0.94 eV higher. No positive state was found to be stable in the gap.", "Counting from the valence-band top, the study from r²SCAN+rVV10's energies, in the same gap, has (0/−2) at 2.29 eV.", "At a charge of −2, it has 1 Se at 1.66 Å, and 2 O atoms have moved 0.7 to 0.9 Å off their sites. At a charge of 0, it has 1 Se at 1.63 Å.", "At a charge of −2, HSE06 leaves a force of 0.9 eV/Å, net of any in the perfect cell, on an atom, so that state might gain up to some tenths of an eV by relaxing.", "No run was made at a positive charge, since the search stops where PBEsol shows no level of the defect's own for more holes, so such a state isn't ruled out. Not every starting structure settled in the search for a distortion that traps a hole at a charge of −2, so a lower state at a charge of −1 may have been missed.", "The remaining notes are on the crystal's structure and ground state.", "The ground state's band edges weren't searched for again with spin–orbit coupling, so its gap with that may be too wide."]}, "run_times": {"this_property": ["Our DFT code, r²SCAN single point, 2 runs (32 atoms): 33 s (24 k-points) and 1.7 min (96 k-points) on 4 vCPUs (Intel Xeon 6975P-C).", "Our DFT code, r²SCAN single point with band energies, 4 runs (32 atoms): from 38 s (24 k-points, bands at 15 k-points) to 1.9 min (24 k-points, bands at 50 k-points) on 4 vCPUs, summing to 4.9 min.", "Our DFT code, HSE06 single point with band energies (32 atoms, 12 k-points, bands at 3 k-points): 2.4 min on 16 vCPUs (AMD EPYC).", "Our DFT code, r²SCAN DFPT Γ-point phonons, permittivity and Born charges with their ground state (32 atoms, 24 k-points, further k-points of its own for the field's response): 2.2 min on 16 vCPUs (AMD EPYC).", "Our DFT code, r²SCAN DFPT Γ-point phonons with their ground state (32 atoms, 80 k-points): 7.8 min on 16 vCPUs (Intel Xeon).", "pydefect, finite-size charge corrections, 17 runs: 2 to 5 s each on 4 vCPUs, summing to 56 s.", "Its runs, timed or not, include those on the perfect crystal, and the semilocal search for the defect's structures."]}}